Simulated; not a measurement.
{"formula": "RbTl2VBr8", "space_group": "P2/m", "property": "relaxed structure and formation energy", "method": {"name": "r²SCAN+rVV10", "program": "our DFT code"}, "notes": ["A learned potential took the relaxation's first steps, and DFT finished it. No distortion of lower symmetry was looked for, except any that an order of spins or orbitals brings, so the crystal may be unstable against one.", "The values with spin–orbit coupling rest on a further run, with no atom moved and the spins started along c. All the others leave it out. In our tests on six compounds, our DFT code and VASP differed by 0.01 eV per atom on average in the coupling's effect on the formation energy.", "The hull is built from a list of measured and predicted phases of these elements, in the same method. Most of those were relaxed by a learned potential and then loosely by DFT, which in a few left the potential's cell as it was.", "In our tests the cohesive energies of 22 transition metals missed by 0.4 eV per atom on average, and a compound carries its elements' errors in proportion.", "Without spin–orbit coupling, which lowers free atoms of Tl, Pb, Bi and Po, the cohesive energy is too high.", "A label such as Br1 counts that element's sites, in the structure's order.", "Our list of phases has no other structure of this formula, so none was compared.", "Its gap is called direct or indirect in the zone of the magnetic cell, which is twice as large as the crystal's primitive cell and folds its bands.", "Without a U, the gap in r²SCAN+rVV10 of a compound with moments on an open d shell can be several times too narrow.", "r²SCAN+rVV10 can choose the wrong magnetic order, or give one to a crystal that really has none."], "caution": "Some of these results are doubtful; see the notes after them.", "structure": {"cell": {"a": 6.319, "b": 9.258, "c": 7.14, "beta": 112.88}, "sites": [["Rb", "1a", 0, 0, 0], ["Tl", "2k", 0, 0.2504, 0.5], ["V", "1b", 0, 0.5, 0], ["Br", "2m", 0.3045, 0, 0.6919], ["Br", "2n", 0.2377, 0.5, 0.7884], ["Br", "4o", 0.2561, 0.3107, 0.2252]], "relaxed_in": "r²SCAN+rVV10", "before_relaxation": {"source": "a calculated one from the Alexandria database", "space_group": "P2/m", "cell": {"a": 6.661, "b": 9.443, "c": 7.527, "beta": 111.55}, "sites": [["Rb", "1a", 0, 0, 0], ["Tl", "2k", 0, 0.2469, 0.5], ["V", "1b", 0, 0.5, 0], ["Br", "2m", 0.2883, 0, 0.6991], ["Br", "2n", 0.2289, 0.5, 0.8057], ["Br", "4o", 0.2362, 0.315, 0.213]]}}, "values": {"formation_energy_eV_per_atom": -1.023, "energy_above_hull_meV_per_atom": 79, "cohesive_energy_eV_per_atom": 2.88, "band_gap_eV": 0.08, "gap_is_direct": true, "least_direct_gap_eV": 0.08, "density_g_per_cm3": 5.11, "volume_Å3_per_atom": 32.07, "magnetic_order": "antiferromagnetic", "kind_of_order_is_decided_in_this_method": false, "net_moment_μB_per_formula_unit": 0.0, "formation_energy_with_spin_orbit_eV_per_atom": -1.001, "band_gap_with_spin_orbit_eV": 0.06, "dimensions_of_bonding": 3, "is_polar": false, "nearest_neighbours_Å": {"V–Br": 2.5, "Tl–Br": 2.98, "Rb–Br": 3.38}, "neighbours": {"Rb": "8 Br (4 at 3.38, 2 at 3.44 and 2 at 4.08 Å) [2 more Br at 4.55 Å]", "Tl": "6 Br (2 at 2.98, 2 at 3.04 and 2 at 3.07 Å)", "V": "6 Br (4 at 2.50 and 2 at 2.51 Å) [VBr₆ octahedron]", "Br1": "2 Tl at 2.98 Å (102° apart) and 2 Rb at 3.44 and 4.08 Å", "Br2": "1 V at 2.51 Å and 2 Tl at 3.07 Å", "Br3": "1 V at 2.50 Å, 1 Tl at 3.04 Å and 1 Rb at 3.38 Å"}, "lowest_mixture_of_other_formulas": [{"formula": "Tl2VBr6", "space_group": "P2_1/c", "share_of_atoms": 0.562, "formation_energy_eV_per_atom": -0.986, "structure_is_from": "Alexandria"}, {"formula": "Rb3Tl2Br9", "space_group": "P2_1/c", "share_of_atoms": 0.194, "formation_energy_eV_per_atom": -1.229, "structure_is_by_analogy": true}, {"formula": "Rb2VBr6", "space_group": "I4/mmm", "share_of_atoms": 0.188, "formation_energy_eV_per_atom": -1.475, "structure_is_by_analogy": true}, {"formula": "TlBr3", "space_group": "C2/m", "share_of_atoms": 0.056, "formation_energy_eV_per_atom": -0.577, "structure_is_by_analogy": true}], "energy_above_that_mixture_meV_per_atom": 79}, "notes_on_the_results": {"notes": ["Its opposed spins lie so far apart that its lead over parallel ones probably comes from another filling of the orbitals, and not from their coupling, so the kind of order isn't decided.", "Through its 6 Br, Tl shares edges with 2 Tl and 2 V. Through its 6 Br, V shares edges with 4 Tl. That count leaves out Rb.", "The crystal's strongest bonds, judged by their lengths, formed layers before its relaxation, and now form a three-dimensional network. A bond that joins them, Rb–Br, has shortened from 4.44 to 4.08 Å.", "The formation energy is relative to bcc Rb, hcp Tl, bcc V and solid Br₂.", "Spin–orbit coupling changes the gap by at most a third, and on average narrows the direct gaps by under a third of the least one, so the bands are taken not to be inverted by it."], "on_the_method": {"known_error": "On compounds with a large volume per atom in our tests, it missed measured formation enthalpies by 0.06 eV per atom and volumes by 1.7% on average. Its competing phases and elements may have used any of our builds. Put on one zero, their energies agreed within 0.13 meV per atom in nine of ten, but about one magnetic run in fifty ended in another state."}}, "run_times": {"relaxation_and_ground_state": ["The learned potential PET-OMat, first guess at the structure, which DFT may not use (12 atoms): 10 s on 4 vCPUs (AMD EPYC).", "Our DFT code, r²SCAN+rVV10 single point, 2 runs (12 atoms): 21 s (48 k-points, light settings) and 39 s (24 k-points, spin-polarised) on 4 vCPUs (Intel Xeon).", "Our DFT code, r²SCAN+rVV10 single point, 17 runs (spin-polarised, light settings): from 5 s to 24 s (both of those: 24 atoms, 24 k-points) on 16 vCPUs, summing to 3.6 min.", "Our DFT code, r²SCAN+rVV10 relaxation, 8 runs (spin-polarised): from 23 s (24 atoms, 24 k-points, 7 steps) to 2.2 min (24 atoms, 60 k-points, 5 steps) on 16 vCPUs, summing to 9.8 min.", "Our DFT code, r²SCAN+rVV10 relaxation, 5 runs (24 atoms, spin-polarised): from 5.7 min (60 k-points, 7 steps) to 15 min (144 k-points, 4 steps) on 32 vCPUs, summing to 48 min.", "Our DFT code, r²SCAN+rVV10 single point (24 atoms, 60 k-points, spin-polarised): 15 min on 16 vCPUs (Intel Xeon).", "Our DFT code, r²SCAN+rVV10 single point (24 atoms, 140 k-points, spin-polarised): 9.1 min on 32 vCPUs (AMD EPYC).", "Our DFT code, r²SCAN+rVV10 single point with band energies, 3 runs (24 atoms, spin-polarised): from 76 s (48 k-points, bands at 12 k-points) to 5.2 min (144 k-points, bands at 128 k-points) on 16 vCPUs (Intel Xeon), summing to 8.8 min.", "Our DFT code, r²SCAN+rVV10+SOC single point with band energies, 2 runs (24 atoms, 48 k-points): 1.8 min (with a search for the band edges over many further k-points) and 3.3 min (bands at 12 k-points) on 16 vCPUs (Intel Xeon).", "Together these used 42 vCPU-hours."]}}